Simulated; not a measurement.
{"material": "amorphous SiO₂/largely crystalline HfO₂ with an oxide layer of 50% Ga and 50% Li", "family": "dipole layers between amorphous silica and largely crystalline hafnia", "design": {"dopant": "Li", "codopant": "Ga", "share": 50}, "added_cations_1e14_per_cm2": {"Ga": 3.63, "Li": 3.63}, "method": "Learned potentials made this structure. NEP89 quenched the two films, and PET-MAD relaxed them, and then, with every mass set to 25 u, melted the middle of the stack at 5000 K, held it at 3200 K for 4.5 ps, cooled it to 1400 K in 9 ps and then to 100 K, and relaxed it. r²SCAN at 500 eV (PAW, Γ point, dipole correction) then relaxed it for up to 12 steps, towards 0.12 eV/Å. Atoms tagged 0 stayed where the potentials put them, and those tagged 2 moved as one body. The undoped stacks' and crystalline oxides' values were calculated beforehand in the DFT code, with the same PAW files. A threshold shift is the vacuum step of a blank, which is the same stack with a layer of HfO₂, less this stack's.", "check_against_measurements": "This method missed its check: for six elements, differences between mean shifts were 0.32 V off, where 0.25 was allowed and predicting no change gives 0.44. That supports a large change's direction, and not its size. The other quantities are unchecked. No measured shift was compared for Ga. No measured shift was compared for Li.", "limits": "There is no silicon channel, gate metal or fixed charge, and the layer was put at the interface by hand. The potentials have no explicit long-range electrostatics. PET-MAD's energies favour large dipoles more than r²SCAN's do, so it probably exaggerates differences between layers. The slab's free faces can set its gap. The melt's height is fixed by an assumed volume for each oxide, which the added thickness mostly repeats.", "note": "This is one small glass. Its step scatters from glass to glass by 0.6 to 1.2 V, depending on the layer, so only the mean of many is a prediction. A state's shares are as the DFT code divides it among the atoms, and another division would give other shares.", "zero_of_the_shifts": "The blank only adds HfO₂ to HfO₂, which should shift nothing, yet its vacuum step lies 0.26 ± 0.05 V from that of the stack with no layer, for an unknown cause. So the zero of these shifts is unsure by about that much, and those from the blank were mostly more negative than the measured ones.", "threshold_shift_of_all_cells_V": {"mean": -0.603, "standard_error": 0.082, "cells": 127, "mean_from_the_stack_with_no_layer": -0.336}, "r2SCAN": {"vacuum_step_hafnia_less_silica_eV": -1.274, "slab_gap_eV": 4.21, "highest_filled_state_shares": {"O": 0.95, "Si": 0.04, "Hf": 0.0, "Li": 0.01, "Ga": 0.0}, "lowest_empty_state_shares": {"O": 0.47, "Si": 0.01, "Hf": 0.45, "Li": 0.01, "Ga": 0.06}, "threshold_shift_V": -0.65, "largest_force_left_eV_per_angstrom": 0.06, "dopants": {"Ga": {"effective_coordination_number": 4.05, "oxygen_bond_angstrom": 1.852, "share_of_its_oxygens_on_Si": 0.5, "share_of_its_oxygens_on_Hf": 0.5}, "Li": {"effective_coordination_number": 2.95, "oxygen_bond_angstrom": 1.895, "share_of_its_oxygens_on_Si": 0.42, "share_of_its_oxygens_on_Hf": 0.58}}, "Si_O_Si_bridges": 42, "oxygens_on_one_Si": 12, "O_O_bonds": 0}, "structure_from_the_learned_potentials": {"cell_angstrom": [10.5, 10.5, 28.0], "elements": "O O O O O Si O Si O O O O Si O Si O Si O Si O O O O Si O Si Si Si O Si O O O Si O Si Si O Si Si O O Si O O Si O Si O O O O O O O Si Si O O O O Si O O O O O O Si O O Si O O O O Hf O Hf Hf Hf Hf O O O O O O O Hf O O O O O O Hf O Hf Hf O O O O O O Hf O O O O Hf O Hf O O O Hf O Hf O O O O Hf O O O O O Hf Hf Hf O O Hf Hf O O Hf O Hf Hf Hf O Li O Li Li Ga O Ga O Li Ga O O Ga O O", "tags": "1110100010101001100111111110100100011111110100100011001110100000010000101121112222212122212111212212111121221121212122222211221222121111121121121111111111111111", "positions_angstrom": [[4.145, 1.818, 10.12], [2.32, 7.716, 9.938], [4.108, 4.387, 9.926], [7.817, 4.798, 8.066], [5.994, 1.181, 15.225], [1.522, 1.25, 6.316], [5.402, 3.393, 7.809], [4.64, 0.647, 6.447], [7.988, 0.459, 16.76], [2.52, 8.545, 5.495], [8.191, 5.123, 12.179], [1.077, 5.396, 6.796], [5.031, 0.48, 9.663], [9.558, 6.74, 8.027], [8.636, 4.002, 6.91], [9.282, 1.11, 9.213], [1.711, 8.227, 11.354], [3.071, 0.876, 6.201], [10.462, 2.067, 8.669], [2.847, 9.045, 12.171], [0.415, 9.2, 11.148], [7.817, 6.743, 10.106], [4.055, 0.82, 12.813], [9.074, 4.088, 11.312], [0.756, 1.172, 12.019], [10.284, 10.36, 12.098], [4.273, 9.829, 12.288], [1.106, 8.886, 6.213], [0.044, 5.229, 16.905], [4.436, 5.568, 5.814], [0.708, 10.421, 5.753], [0.837, 2.669, 9.878], [4.964, 9.688, 5.813], [10.241, 6.297, 6.608], [1.336, 2.779, 5.71], [6.885, 10.393, 15.669], [7.565, 6.561, 11.726], [6.672, 0.92, 9.902], [3.963, 3.126, 11.016], [8.155, 1.216, 10.414], [5.986, 6.568, 12.019], [9.534, 4.868, 9.961], [2.011, 4.146, 6.342], [8.779, 0.253, 11.592], [1.316, 8.785, 7.839], [4.153, 4.334, 8.294], [2.488, 3.214, 11.698], [5.995, 3.208, 6.285], [0.04, 7.7, 5.83], [4.352, 5.691, 7.435], [1.308, 6.923, 12.209], [10.361, 9.873, 13.644], [7.597, 3.036, 6.179], [9.241, 5.176, 5.941], [3.095, 10.193, 9.343], [0.997, 2.666, 11.509], [7.918, 8.035, 14.343], [9.753, 3.099, 7.651], [5.102, 9.039, 13.422], [5.626, 4.54, 5.42], [3.855, 8.33, 7.734], [4.02, 8.399, 6.104], [4.667, 7.1, 5.368], [5.421, 1.825, 5.681], [1.115, 1.322, 7.86], [5.059, 9.842, 10.856], [2.792, 3.655, 7.695], [5.012, 0.698, 8.031], [2.661, 8.774, 8.757], [3.067, 4.83, 5.3], [4.946, 3.352, 12.257], [8.626, 5.834, 8.996], [3.944, 6.094, 13.807], [5.694, 3.35, 17.953], [2.23, 2.063, 22.698], [6.201, 9.307, 16.681], [4.023, 9.973, 18.397], [7.654, 9.636, 14.474], [7.479, 8.46, 22.271], [2.228, 5.874, 21.176], [0.479, 8.462, 22.274], [0.479, 3.21, 22.274], [7.479, 6.987, 20.883], [0.481, 0.1, 16.718], [0.478, 9.712, 20.689], [8.201, 7.654, 12.786], [0.48, 1.739, 20.884], [5.73, 7.315, 22.698], [0.48, 4.462, 20.691], [5.677, 7.274, 17.31], [9.227, 9.754, 22.645], [4.287, 5.744, 16.782], [2.224, 5.398, 19.031], [3.459, 0.598, 16.88], [9.228, 2.063, 22.697], [9.14, 3.246, 18.75], [3.98, 8.46, 22.275], [7.478, 1.738, 20.883], [3.5, 4.52, 15.288], [5.728, 5.874, 21.176], [2.158, 10.439, 19.074], [5.739, 0.461, 19.028], [5.7, 5.692, 19.013], [7.502, 6.074, 17.192], [2.228, 7.314, 22.7], [8.993, 8.499, 18.434], [5.728, 0.625, 21.173], [9.229, 7.313, 22.699], [6.167, 8.261, 18.904], [3.86, 8.188, 17.594], [3.977, 4.46, 20.692], [0.333, 9.634, 18.579], [7.478, 9.711, 20.688], [0.378, 9.062, 15.346], [3.977, 9.71, 20.69], [2.97, 3.584, 17.074], [2.226, 9.755, 22.648], [2.228, 0.625, 21.174], [0.479, 6.988, 20.884], [9.229, 0.626, 21.172], [5.729, 2.064, 22.698], [5.728, 4.506, 22.65], [9.297, 0.477, 18.974], [9.292, 5.723, 19.08], [7.479, 3.21, 22.274], [3.979, 1.738, 20.885], [0.112, 2.429, 15.674], [3.978, 6.987, 20.887], [7.476, 4.461, 20.69], [2.226, 4.505, 22.651], [7.49, 4.426, 18.441], [9.229, 5.874, 21.175], [7.382, 9.79, 18.575], [5.342, 3.636, 14.873], [9.227, 7.745, 15.338], [2.014, 1.865, 16.409], [4.051, 4.583, 18.505], [9.228, 4.504, 22.647], [0.916, 2.418, 18.096], [9.458, 1.914, 17.209], [5.729, 9.756, 22.647], [0.475, 4.299, 18.614], [9.412, 6.814, 17.346], [3.979, 3.21, 22.275], [1.962, 8.056, 14.956], [2.523, 1.362, 9.148], [10.408, 3.677, 12.15], [2.415, 7.347, 16.809], [4.835, 5.198, 12.161], [5.305, 7.292, 13.588], [8.227, 2.762, 10.955], [2.105, 6.657, 13.774], [0.663, 8.051, 17.297], [0.17, 4.245, 15.191], [6.208, 2.769, 16.234], [1.713, 5.155, 14.712], [7.916, 3.235, 16.646], [4.611, 2.192, 13.795], [6.612, 7.215, 14.922], [2.977, 2.584, 14.724]]}, "structure_after_r2SCAN": {"cell_angstrom": [10.5, 10.5, 28.0], "elements": "O O O O O Si O Si O O O O Si O Si O Si O Si O O O O Si O Si Si Si O Si O O O Si O Si Si O Si Si O O Si O O Si O Si O O O O O O O Si Si O O O O Si O O O O O O Si O O Si O O O O Hf O Hf Hf Hf Hf O O O O O O O Hf O O O O O O Hf O Hf Hf O O O O O O Hf O O O O Hf O Hf O O O Hf O Hf O O O O Hf O O O O O Hf Hf Hf O O Hf Hf O O Hf O Hf Hf Hf O Li O Li Li Ga O Ga O Li Ga O O Ga O O", "tags": "1110100010101001100111111110100100011111110100100011001110100000010000101121112222212122212111212212111121221121212122222211221222121111121121121111111111111111", "positions_angstrom": [[4.128, 1.85, 10.098], [2.319, 7.732, 9.945], [4.107, 4.414, 9.917], [7.817, 4.798, 8.066], [5.988, 1.305, 15.124], [1.522, 1.25, 6.316], [5.402, 3.393, 7.809], [4.64, 0.647, 6.447], [7.991, 0.591, 16.638], [2.52, 8.545, 5.495], [8.162, 5.16, 12.156], [1.077, 5.396, 6.796], [5.023, 0.511, 9.663], [9.558, 6.74, 8.027], [8.636, 4.002, 6.91], [9.277, 1.122, 9.215], [1.672, 8.285, 11.328], [3.071, 0.876, 6.201], [10.462, 2.067, 8.669], [2.802, 9.105, 12.151], [0.399, 9.276, 11.074], [7.816, 6.764, 10.076], [4.002, 0.892, 12.791], [9.057, 4.12, 11.308], [0.745, 1.218, 11.997], [10.27, 10.409, 12.055], [4.222, 9.897, 12.285], [1.106, 8.886, 6.213], [0.007, 5.37, 16.797], [4.436, 5.568, 5.814], [0.708, 10.421, 5.753], [0.827, 2.698, 9.866], [4.964, 9.688, 5.813], [10.241, 6.297, 6.608], [1.336, 2.779, 5.71], [6.886, 10.516, 15.557], [7.567, 6.612, 11.692], [6.659, 0.949, 9.901], [3.952, 3.155, 11.002], [8.14, 1.248, 10.405], [5.987, 6.645, 11.967], [9.538, 4.884, 9.96], [2.011, 4.146, 6.342], [8.758, 0.293, 11.584], [1.316, 8.785, 7.839], [4.153, 4.334, 8.294], [2.476, 3.262, 11.676], [5.995, 3.208, 6.285], [0.04, 7.7, 5.83], [4.352, 5.691, 7.435], [1.226, 7.009, 12.196], [10.35, 9.906, 13.587], [7.597, 3.036, 6.179], [9.241, 5.176, 5.941], [3.084, 10.202, 9.33], [0.987, 2.713, 11.494], [7.918, 8.147, 14.262], [9.753, 3.099, 7.651], [5.04, 9.113, 13.427], [5.626, 4.54, 5.42], [3.855, 8.33, 7.734], [4.02, 8.399, 6.104], [4.667, 7.1, 5.368], [5.421, 1.825, 5.681], [1.115, 1.322, 7.86], [5.031, 9.888, 10.864], [2.792, 3.655, 7.695], [5.012, 0.698, 8.031], [2.661, 8.774, 8.757], [3.067, 4.83, 5.3], [4.953, 3.395, 12.222], [8.626, 5.834, 8.996], [3.934, 6.164, 13.705], [5.68, 3.504, 17.861], [2.215, 2.222, 22.595], [6.212, 9.434, 16.573], [4.014, 10.114, 18.306], [7.628, 9.748, 14.35], [7.464, 8.619, 22.168], [2.213, 6.033, 21.073], [0.464, 8.62, 22.171], [0.465, 3.369, 22.17], [7.465, 7.146, 20.78], [0.493, 0.223, 16.623], [0.464, 9.871, 20.586], [8.226, 7.714, 12.722], [0.465, 1.898, 20.781], [5.715, 7.474, 22.594], [0.465, 4.621, 20.588], [5.656, 7.421, 17.223], [9.212, 9.913, 22.542], [4.256, 5.892, 16.695], [2.206, 5.561, 18.926], [3.46, 0.726, 16.783], [9.213, 2.222, 22.594], [9.126, 3.408, 18.661], [3.965, 8.619, 22.172], [7.463, 1.897, 20.78], [3.494, 4.628, 15.222], [5.714, 6.033, 21.072], [2.146, 10.594, 18.972], [5.732, 0.625, 18.92], [5.685, 5.846, 18.917], [7.487, 6.217, 17.104], [2.214, 7.473, 22.597], [8.969, 8.658, 18.325], [5.713, 0.784, 21.07], [9.214, 7.472, 22.596], [6.128, 8.429, 18.81], [3.843, 8.339, 17.493], [3.962, 4.619, 20.589], [0.32, 9.785, 18.484], [7.464, 9.87, 20.585], [0.409, 9.15, 15.294], [3.962, 9.869, 20.587], [2.974, 3.696, 17.01], [2.212, 9.914, 22.545], [2.213, 0.784, 21.071], [0.464, 7.147, 20.781], [9.214, 0.784, 21.069], [5.714, 2.223, 22.595], [5.713, 4.665, 22.547], [9.285, 0.63, 18.87], [9.288, 5.882, 18.984], [7.464, 3.369, 22.171], [3.964, 1.897, 20.782], [0.101, 2.551, 15.581], [3.964, 7.146, 20.784], [7.462, 4.62, 20.587], [2.211, 4.664, 22.548], [7.473, 4.575, 18.346], [9.214, 6.033, 21.072], [7.365, 9.942, 18.466], [5.328, 3.758, 14.808], [9.215, 7.884, 15.27], [1.998, 1.99, 16.33], [4.035, 4.733, 18.409], [9.214, 4.662, 22.544], [0.888, 2.574, 17.997], [9.443, 2.068, 17.117], [5.714, 9.915, 22.544], [0.458, 4.46, 18.51], [9.383, 6.96, 17.26], [3.964, 3.368, 22.172], [1.979, 8.137, 14.904], [2.52, 1.376, 9.142], [10.393, 3.715, 12.143], [2.401, 7.44, 16.773], [4.845, 5.252, 12.104], [5.298, 7.369, 13.526], [8.212, 2.794, 10.946], [2.097, 6.739, 13.722], [0.655, 8.174, 17.24], [0.118, 4.373, 15.093], [6.196, 2.894, 16.156], [1.704, 5.234, 14.65], [7.898, 3.374, 16.561], [4.611, 2.262, 13.766], [6.618, 7.324, 14.842], [2.969, 2.688, 14.651]]}, "run_times": ["melt and quench of 2 cells with the learned potential PET-MAD, 64 runs (160 atoms): 3,092 to 6,317 s each on 4 vCPUs (AMD EPYC, Intel Xeon).", "r²SCAN relaxation, 128 runs (160 atoms): 94 to 675 s each on 16 vCPUs (AMD EPYC, Intel Xeon).", "HSE06 single point, 4 runs (160 atoms): 408 to 799 s each on 16 vCPUs (AMD EPYC, Intel Xeon)."]}